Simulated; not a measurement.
{"material": "amorphous Mg₁O₀.₈₆N₀.₁ on monolayer WS₂", "family": "amorphous insulators on monolayer channels", "design": {"channel": "WS2", "host": "Mg", "guest": null, "share": 0.2, "nitrogen": 0.1}, "what": "one periodic stack of amorphous Mg₁O₀.₈₆N₀.₁ and monolayer WS₂, with two interfaces", "formula": "Mg76W12H8N8O68S24", "method": "A stack is periodic, with one perfect trigonal prismatic sheet of 12 formula units between the two faces of a film of the insulator. The film was melted and quenched alone by the learned potential PET-MAD, with every mass set to 25 u, and four hydrogens on each face, which extra anions balance (two H₂O in an oxide). Restraints kept it within 21 Å, the anions apart, and each hydrogen on an anion near its face. That potential, with D3's dispersion, laid the sheet on the film and set the stack's height. Then r²SCAN+rVV10 relaxed its atoms for up to about eight steps at Γ, and r²SCAN at one other k-point lined up the sheet and the film's middle by the potentials at their atoms. The insulator's edges are medians over 6 cells of the glass alone, which PET-MAD quenched and r²SCAN relaxed. They are from PBE0 with 1/ε∞ of exact exchange, in one snapshot of PET-MAD's zero-point and 300 K vibrations. The sheet is cut from the 2H crystal, as r²SCAN+rVV10 relaxes that. Its edges are the free sheet's in HSE06, each moved as spin–orbit coupling moves r²SCAN's. The code is our DFT code, but for the crystal, the spin–orbit shifts and the glass's ε∞, which are VASP's.", "check_against_measurements": {"summary": "This method failed its check, against 20 barriers for holes by photoemission on MoS₂ and WS₂ of one or more layers. A change of insulator was 1.31 eV off (root mean square), where 0.5 was allowed and predicting no change gives 1.28. The values were 1.0 eV off, and the worst, one each of TiO₂ and ZnO, 2.5 eV. Three changes of channel on silica were 0.95 eV off, against 0.57. Six conduction edges by internal photoemission were from 0.4 eV too low to 1.4 eV too high. These figures are from before hydrogen was tethered to the anions in the melt. The channel's gap, which the barrier for electrons subtracts, is unchecked, as are the density, the permittivity and the bonds.", "properties": {}}, "caveats": ["The barriers rest on the dipoles of the film's faces, which the potential and the assumed amount of hydrogen set, and the standard errors leave that out. The potential feels no long-range field, and nothing keeps a film unpolarised. So a stack's barriers are for the film's middle, between faces whose own can differ by 2 eV. An insulator that is grown on a sheet may meet it quite differently, and its screening of the sheet's gap isn't included.", "A stack has a gap if r²SCAN gives it over 0.3 eV at its one k-point. The others are averaged in, and the mean is unsound if they are the majority.", "By our own rule, a cell is partly crystallised if its cations' strongest Bragg peak is over half a perfect crystal's. Glassy ones have 0.15 to 0.4 of it, and some lie between.", "The hybrid's gaps of these glasses can miss those of real films by about 2 eV either way. Silica's is 9.9 eV against a measured 8.9 (Afanas'ev and Stesmans, 2000).", "The quick quench leaves defects in some films, such as molecules of water, or silicon with under four anions."], "this_stack": {"electron_barrier_ev": 1.855, "hole_barrier_ev": 0.241, "r2scan_gap_at_one_k_point_ev": 0.783}, "mean_of_all_stacks": {"electron_barrier_ev": 2.098, "hole_barrier_ev": -0.003, "percent_with_a_gap": 56.25}, "partly_crystallised": false, "strongest_bragg_peak_of_the_cations": 0.245, "closest_pair_across_without_hydrogen": {"atoms": "S–O", "angstrom": 2.83}, "hydrogens_on_no_anion": 0, "oxygens_with_two_or_more_hydrogens": 0, "quench_ps": 14.4, "structure_from_learned_potential": {"lattice_angstrom": [[10.97, 0.0, 0.0], [-5.485, 9.5, 0.0], [0.0, 0.0, 25.79]], "sites_fractional": [["W", 0.1917, 0.6886, 0.0605], ["S", 0.8591, 0.3565, 0.003], ["S", 0.8576, 0.3544, 0.123], ["W", 0.3583, 0.0215, 0.0594], ["S", 0.0234, 0.6878, 0.001], ["S", 0.0282, 0.6911, 0.1222], ["W", 0.1923, 0.1887, 0.0611], ["S", 0.8574, 0.8547, 0.0017], ["S", 0.8597, 0.856, 0.1232], ["W", 0.3594, 0.5218, 0.0609], ["S", 0.0233, 0.187, 0.0023], ["S", 0.0263, 0.1878, 0.1228], ["W", 0.5253, 0.8554, 0.061], ["S", 0.1905, 0.52, 0.0006], ["S", 0.1929, 0.522, 0.1204], ["W", 0.5246, 0.3556, 0.0613], ["S", 0.1897, 0.0212, 0.9998], ["S", 0.1948, 0.0236, 0.1205], ["W", 0.6913, 0.689, 0.0628], ["S", 0.3582, 0.3551, 0.0002], ["S", 0.3578, 0.355, 0.1218], ["W", 0.8574, 0.0213, 0.0624], ["S", 0.5266, 0.6888, 0.001], ["S", 0.5234, 0.6892, 0.1225], ["W", 0.6917, 0.1878, 0.0616], ["S", 0.3584, 0.8536, 0.9995], ["S", 0.3576, 0.8563, 0.1206], ["W", 0.8587, 0.5227, 0.0629], ["S", 0.5275, 0.1905, 0.9999], ["S", 0.5223, 0.1866, 0.1203], ["W", 0.0254, 0.8557, 0.0617], ["S", 0.6929, 0.5238, 0.0026], ["S", 0.6903, 0.521, 0.1231], ["W", 0.0245, 0.3539, 0.0623], ["S", 0.6929, 0.0224, 0.0008], ["S", 0.6906, 0.0219, 0.1222], ["Mg", 0.3343, 0.0838, 0.7852], ["O", 0.1135, 0.2516, 0.4677], ["O", 0.534, 0.1974, 0.8008], ["O", 0.545, 0.9537, 0.7208], ["Mg", 0.9532, 0.9668, 0.2408], ["Mg", 0.4734, 0.0584, 0.2808], ["O", 0.9216, 0.4682, 0.4905], ["O", 0.6711, 0.0094, 0.8377], ["O", 0.8263, 0.1728, 0.4837], ["O", 0.3242, 0.8934, 0.7864], ["O", 0.2332, 0.6502, 0.3355], ["Mg", 0.2197, 0.3455, 0.5501], ["O", 0.0793, 0.5447, 0.7433], ["O", 0.8894, 0.3307, 0.2896], ["Mg", 0.6759, 0.869, 0.2807], ["Mg", 0.5165, 0.6229, 0.3906], ["O", 0.4037, 0.1849, 0.3164], ["O", 0.6791, 0.4847, 0.8809], ["Mg", 0.6248, 0.9592, 0.4893], ["Mg", 0.8328, 0.2763, 0.3635], ["N", 0.2922, 0.1013, 0.7084], ["Mg", 0.5923, 0.2189, 0.571], ["Mg", 0.516, 0.3581, 0.4512], ["O", 0.8778, 0.1101, 0.3664], ["O", 0.3428, 0.7311, 0.6516], ["O", 0.3696, 0.3485, 0.503], ["Mg", 0.1578, 0.7785, 0.3519], ["Mg", 0.6693, 0.9745, 0.3797], ["Mg", 0.1593, 0.8261, 0.8396], ["O", 0.8029, 0.296, 0.5897], ["O", 0.6304, 0.3629, 0.5136], ["Mg", 0.7446, 0.7332, 0.4757], ["Mg", 0.0235, 0.2863, 0.6452], ["Mg", 0.3785, 0.99, 0.4659], ["Mg", 0.7264, 0.8791, 0.8183], ["N", 0.2146, 0.7929, 0.4364], ["O", 0.2792, 0.3354, 0.8007], ["Mg", 0.7875, 0.6172, 0.8247], ["Mg", 0.4914, 0.3861, 0.3239], ["O", 0.1319, 0.9937, 0.5141], ["Mg", 0.1532, 0.4072, 0.7796], ["Mg", 0.7362, 0.2885, 0.4766], ["Mg", 0.1237, 0.7769, 0.2301], ["O", 0.0416, 0.207, 0.5807], ["Mg", 0.0264, 0.5943, 0.4296], ["Mg", 0.6224, 0.7657, 0.5781], ["Mg", 0.2219, 0.0433, 0.2727], ["Mg", 0.8076, 0.5498, 0.5222], ["O", 0.9247, 0.6018, 0.5889], ["O", 0.0773, 0.0258, 0.4083], ["O", 0.0533, 0.25, 0.8871], ["O", 0.638, 0.1118, 0.3309], ["O", 0.1556, 0.3944, 0.288], ["O", 0.3671, 0.6272, 0.4347], ["Mg", 0.6283, 0.3665, 0.7523], ["O", 0.8002, 0.4495, 0.7971], ["Mg", 0.5213, 0.4442, 0.5541], ["O", 0.0997, 0.4912, 0.6278], ["Mg", 0.8428, 0.1557, 0.5598], ["Mg", 0.4678, 0.5271, 0.7806], ["Mg", 0.0707, 0.8671, 0.4452], ["Mg", 0.0118, 0.9313, 0.7865], ["N", 0.6568, 0.7376, 0.6564], ["Mg", 0.8215, 0.6957, 0.619], ["O", 0.1793, 0.0191, 0.8339], ["Mg", 0.0614, 0.808, 0.5477], ["Mg", 0.8669, 0.6805, 0.304], ["O", 0.9521, 0.6756, 0.3742], ["Mg", 0.5389, 0.0145, 0.7923], ["O", 0.0929, 0.9317, 0.2174], ["Mg", 0.5266, 0.5139, 0.6542], ["O", 0.9559, 0.6072, 0.2594], ["O", 0.8236, 0.3068, 0.8847], ["Mg", 0.9943, 0.4721, 0.5624], ["Mg", 0.2844, 0.2762, 0.7268], ["O", 0.5227, 0.0546, 0.5236], ["Mg", 0.9983, 0.6699, 0.7326], ["O", 0.4907, 0.4126, 0.7206], ["Mg", 0.2103, 0.4738, 0.3619], ["Mg", 0.073, 0.5198, 0.2787], ["N", 0.3588, 0.4032, 0.376], ["Mg", 0.664, 0.3129, 0.854], ["O", 0.6915, 0.4971, 0.3134], ["Mg", 0.5065, 0.7678, 0.6976], ["O", 0.8493, 0.0603, 0.2504], ["Mg", 0.4685, 0.2178, 0.6666], ["Mg", 0.0171, 0.3588, 0.4703], ["Mg", 0.9886, 0.207, 0.2957], ["Mg", 0.7808, 0.4208, 0.2653], ["O", 0.3809, 0.4773, 0.6001], ["Mg", 0.2648, 0.6942, 0.786], ["Mg", 0.2494, 0.1792, 0.3649], ["O", 0.6876, 0.6402, 0.5493], ["Mg", 0.665, 0.1101, 0.6745], ["Mg", 0.9292, 0.0888, 0.4399], ["O", 0.1356, 0.3199, 0.7083], ["Mg", 0.8645, 0.1597, 0.8517], ["Mg", 0.2998, 0.4329, 0.4527], ["Mg", 0.7552, 0.5217, 0.3869], ["O", 0.7084, 0.2972, 0.6996], ["Mg", 0.522, 0.1458, 0.3804], ["O", 0.7837, 0.9595, 0.5696], ["O", 0.3574, 0.607, 0.7484], ["Mg", 0.9497, 0.9768, 0.3493], ["O", 0.8241, 0.6004, 0.6891], ["O", 0.0253, 0.4214, 0.3982], ["O", 0.7438, 0.8989, 0.4469], ["O", 0.3814, 0.1542, 0.4299], ["Mg", 0.1323, 0.6901, 0.6288], ["O", 0.217, 0.654, 0.2266], ["O", 0.6285, 0.2405, 0.2352], ["O", 0.9209, 0.7302, 0.4875], ["Mg", 0.9959, 0.0182, 0.5574], ["O", 0.5495, 0.7876, 0.3453], ["N", 0.1532, 0.6327, 0.8529], ["O", 0.4937, 0.07, 0.631], ["Mg", 0.3483, 0.9243, 0.6988], ["Mg", 0.944, 0.1301, 0.7428], ["O", 0.9341, 0.0405, 0.8134], ["O", 0.6381, 0.5673, 0.4299], ["O", 0.9807, 0.7465, 0.7991], ["Mg", 0.8793, 0.3749, 0.7428], ["O", 0.8337, 0.8335, 0.2978], ["O", 0.2183, 0.7718, 0.5612], ["O", 0.9838, 0.8891, 0.6109], ["Mg", 0.2872, 0.6944, 0.493], ["O", 0.9472, 0.2895, 0.7909], ["Mg", 0.7792, 0.433, 0.6401], ["O", 0.5216, 0.9739, 0.4231], ["Mg", 0.2155, 0.542, 0.6908], ["Mg", 0.7274, 0.1354, 0.2576], ["Mg", 0.8332, 0.9471, 0.6488], ["Mg", 0.2239, 0.155, 0.4703], ["Mg", 0.4193, 0.9098, 0.5795], ["N", 0.6684, 0.6888, 0.7919], ["Mg", 0.1475, 0.176, 0.8464], ["Mg", 0.7615, 0.7279, 0.7217], ["N", 0.5445, 0.9265, 0.2454], ["O", 0.1416, 0.8025, 0.6859], ["O", 0.5763, 0.374, 0.6174], ["O", 0.4682, 0.7745, 0.5422], ["Mg", 0.3803, 0.7804, 0.3921], ["Mg", 0.3128, 0.6119, 0.5872], ["N", 0.2682, 0.8961, 0.2915], ["O", 0.8514, 0.1264, 0.676], ["Mg", 0.3616, 0.7749, 0.2792], ["Mg", 0.9649, 0.4617, 0.8393], ["O", 0.6937, 0.3242, 0.4058], ["O", 0.1804, 0.4961, 0.5233], ["O", 0.1025, 0.1079, 0.3034], ["Mg", 0.1053, 0.9563, 0.6744], ["O", 0.9396, 0.938, 0.7158], ["H", 0.2323, 0.6172, 0.1949], ["H", 0.2378, 0.4012, 0.2724], ["H", 0.5305, 0.91, 0.2065], ["H", 0.5991, 0.2328, 0.1995], ["H", 0.1997, 0.6275, 0.8864], ["H", 0.649, 0.5032, 0.9133], ["H", 0.0803, 0.297, 0.9199], ["H", 0.8349, 0.3192, 0.9218]]}, "structure_after_r2scan": {"lattice_angstrom": [[10.97, 0.0, 0.0], [-5.485, 9.5, 0.0], [0.0, 0.0, 25.79]], "sites_fractional": [["W", 0.2327, 0.6226, 0.059], ["S", 0.9005, 0.289, 0.0004], ["S", 0.8989, 0.2881, 0.1213], ["W", 0.3989, 0.9548, 0.058], ["S", 0.0646, 0.6213, 0.9986], ["S", 0.0658, 0.6232, 0.1199], ["W", 0.2326, 0.1212, 0.0603], ["S", 0.8995, 0.7896, 0.9983], ["S", 0.8997, 0.7888, 0.1205], ["W", 0.3995, 0.4556, 0.0597], ["S", 0.0671, 0.1219, 0.9995], ["S", 0.0663, 0.121, 0.1215], ["W", 0.5667, 0.7891, 0.0585], ["S", 0.2322, 0.4547, 0.9989], ["S", 0.2336, 0.4568, 0.1207], ["W", 0.5663, 0.289, 0.0597], ["S", 0.2318, 0.9561, 0.9979], ["S", 0.2342, 0.9543, 0.1201], ["W", 0.7332, 0.6225, 0.0592], ["S", 0.3991, 0.2884, 0.999], ["S", 0.3997, 0.289, 0.1209], ["W", 0.8997, 0.9556, 0.0599], ["S", 0.5659, 0.6211, 0.9983], ["S", 0.5667, 0.6234, 0.1201], ["W", 0.7329, 0.1215, 0.0598], ["S", 0.3991, 0.7878, 0.9974], ["S", 0.4006, 0.7897, 0.119], ["W", 0.8988, 0.4556, 0.0603], ["S", 0.5676, 0.1235, 0.9982], ["S", 0.5642, 0.1196, 0.1195], ["W", 0.0662, 0.7897, 0.0592], ["S", 0.7334, 0.4552, 0.9991], ["S", 0.7325, 0.4565, 0.1208], ["W", 0.0667, 0.2881, 0.0604], ["S", 0.7344, 0.9567, 0.9982], ["S", 0.7316, 0.9541, 0.1204], ["Mg", 0.3182, 0.095, 0.7868], ["O", 0.1059, 0.2684, 0.4674], ["O", 0.5184, 0.2089, 0.803], ["O", 0.5335, 0.9672, 0.7231], ["Mg", 0.9595, 0.9905, 0.2426], ["Mg", 0.4718, 0.0754, 0.2797], ["O", 0.9126, 0.484, 0.4906], ["O", 0.6575, 0.0267, 0.8417], ["O", 0.8177, 0.188, 0.4834], ["O", 0.3108, 0.9059, 0.7884], ["O", 0.2259, 0.6668, 0.3349], ["Mg", 0.2104, 0.3624, 0.5501], ["O", 0.0643, 0.5565, 0.7472], ["O", 0.8857, 0.3481, 0.2888], ["Mg", 0.6753, 0.8885, 0.2793], ["Mg", 0.5077, 0.6379, 0.3892], ["O", 0.4007, 0.2016, 0.3152], ["O", 0.6553, 0.4934, 0.882], ["Mg", 0.6196, 0.9783, 0.4885], ["Mg", 0.8279, 0.2934, 0.3632], ["N", 0.283, 0.1153, 0.7097], ["Mg", 0.5838, 0.2336, 0.5707], ["Mg", 0.5099, 0.374, 0.4515], ["O", 0.8721, 0.1242, 0.3652], ["O", 0.3287, 0.7436, 0.6544], ["O", 0.3619, 0.3651, 0.5024], ["Mg", 0.1525, 0.7966, 0.3516], ["Mg", 0.6624, 0.989, 0.379], ["Mg", 0.1472, 0.8395, 0.8415], ["O", 0.793, 0.3103, 0.5901], ["O", 0.622, 0.3783, 0.5137], ["Mg", 0.7361, 0.7489, 0.4753], ["Mg", 0.0105, 0.3002, 0.6459], ["Mg", 0.3728, 0.007, 0.4647], ["Mg", 0.7112, 0.8945, 0.8212], ["N", 0.208, 0.8101, 0.4361], ["O", 0.2626, 0.3454, 0.8031], ["Mg", 0.7701, 0.6277, 0.826], ["Mg", 0.4847, 0.4024, 0.3225], ["O", 0.1219, 0.0099, 0.5155], ["Mg", 0.1419, 0.4202, 0.7794], ["Mg", 0.7291, 0.3058, 0.4762], ["Mg", 0.1247, 0.7977, 0.2307], ["O", 0.0316, 0.2233, 0.5811], ["Mg", 0.0184, 0.6111, 0.4298], ["Mg", 0.6115, 0.78, 0.5784], ["Mg", 0.2249, 0.0657, 0.2717], ["Mg", 0.7985, 0.5656, 0.5226], ["O", 0.9131, 0.6166, 0.5898], ["O", 0.0711, 0.042, 0.4088], ["O", 0.0304, 0.2416, 0.8956], ["O", 0.6343, 0.1288, 0.3293], ["O", 0.1507, 0.4096, 0.2877], ["O", 0.3595, 0.6425, 0.4345], ["Mg", 0.6106, 0.3754, 0.753], ["O", 0.7836, 0.4604, 0.7981], ["Mg", 0.5115, 0.4591, 0.5544], ["O", 0.0845, 0.5048, 0.6299], ["Mg", 0.833, 0.1707, 0.5598], ["Mg", 0.4551, 0.5419, 0.7824], ["Mg", 0.0652, 0.8848, 0.4466], ["Mg", 0.9913, 0.9376, 0.7899], ["N", 0.644, 0.7512, 0.6573], ["Mg", 0.8103, 0.7098, 0.62], ["O", 0.1625, 0.0294, 0.8359], ["Mg", 0.0511, 0.823, 0.5489], ["Mg", 0.8611, 0.6954, 0.3027], ["O", 0.9449, 0.6899, 0.3722], ["Mg", 0.5249, 0.0276, 0.7944], ["O", 0.0973, 0.9561, 0.2127], ["Mg", 0.5132, 0.5269, 0.6551], ["O", 0.9518, 0.625, 0.2561], ["O", 0.8186, 0.3315, 0.8858], ["Mg", 0.9842, 0.4881, 0.5631], ["Mg", 0.2736, 0.2904, 0.728], ["O", 0.5148, 0.0697, 0.5229], ["Mg", 0.983, 0.6813, 0.7341], ["O", 0.4785, 0.4309, 0.7228], ["Mg", 0.2017, 0.4909, 0.3621], ["Mg", 0.0705, 0.5372, 0.2778], ["N", 0.3507, 0.4196, 0.3736], ["Mg", 0.6523, 0.3268, 0.8548], ["O", 0.6854, 0.5127, 0.3121], ["Mg", 0.494, 0.7813, 0.6988], ["O", 0.8504, 0.0807, 0.2478], ["Mg", 0.4552, 0.227, 0.6656], ["Mg", 0.0095, 0.3754, 0.4708], ["Mg", 0.9854, 0.2235, 0.2962], ["Mg", 0.7766, 0.437, 0.2654], ["O", 0.3696, 0.4917, 0.6005], ["Mg", 0.2519, 0.7069, 0.7883], ["Mg", 0.2454, 0.1946, 0.3656], ["O", 0.6781, 0.6556, 0.5495], ["Mg", 0.6523, 0.1213, 0.6756], ["Mg", 0.9228, 0.1051, 0.4397], ["O", 0.1229, 0.3322, 0.7092], ["Mg", 0.8527, 0.1764, 0.8535], ["Mg", 0.2925, 0.447, 0.4512], ["Mg", 0.7478, 0.538, 0.3863], ["O", 0.6932, 0.3078, 0.7006], ["Mg", 0.5171, 0.1627, 0.3793], ["O", 0.7733, 0.9744, 0.57], ["O", 0.3412, 0.6172, 0.7509], ["Mg", 0.9446, 0.9901, 0.35], ["O", 0.8108, 0.613, 0.6903], ["O", 0.0174, 0.4374, 0.3984], ["O", 0.7359, 0.9148, 0.4456], ["O", 0.374, 0.1712, 0.4289], ["Mg", 0.1195, 0.7047, 0.6304], ["O", 0.2172, 0.671, 0.2253], ["O", 0.6265, 0.2592, 0.2335], ["O", 0.9125, 0.7452, 0.4873], ["Mg", 0.9859, 0.0337, 0.559], ["O", 0.5412, 0.804, 0.3428], ["N", 0.1448, 0.6485, 0.8565], ["O", 0.4846, 0.0827, 0.6308], ["Mg", 0.3351, 0.9346, 0.7003], ["Mg", 0.9332, 0.1416, 0.7438], ["O", 0.9187, 0.0531, 0.8156], ["O", 0.63, 0.5833, 0.4288], ["O", 0.9665, 0.754, 0.8024], ["Mg", 0.8633, 0.3834, 0.7441], ["O", 0.8318, 0.8511, 0.296], ["O", 0.207, 0.7857, 0.5629], ["O", 0.9722, 0.9047, 0.6129], ["Mg", 0.2784, 0.7088, 0.4937], ["O", 0.937, 0.3039, 0.7932], ["Mg", 0.7676, 0.4459, 0.6409], ["O", 0.5159, 0.9917, 0.4218], ["Mg", 0.2015, 0.556, 0.6924], ["Mg", 0.7269, 0.1546, 0.2568], ["Mg", 0.821, 0.9596, 0.6499], ["Mg", 0.2157, 0.1706, 0.4713], ["Mg", 0.4092, 0.9253, 0.5789], ["N", 0.6558, 0.7051, 0.794], ["Mg", 0.1284, 0.185, 0.8477], ["Mg", 0.7463, 0.7399, 0.7228], ["N", 0.5435, 0.9445, 0.2428], ["O", 0.1274, 0.8147, 0.6884], ["O", 0.5644, 0.387, 0.6181], ["O", 0.4565, 0.7884, 0.5434], ["Mg", 0.3719, 0.7963, 0.3929], ["Mg", 0.3011, 0.6272, 0.5887], ["N", 0.2657, 0.9129, 0.29], ["O", 0.8395, 0.1392, 0.6775], ["Mg", 0.3625, 0.791, 0.2801], ["Mg", 0.9562, 0.4851, 0.8372], ["O", 0.6872, 0.3407, 0.4051], ["O", 0.1688, 0.5116, 0.5246], ["O", 0.0972, 0.1196, 0.3027], ["Mg", 0.0931, 0.9698, 0.677], ["O", 0.9268, 0.9498, 0.7184], ["H", 0.2402, 0.6336, 0.1957], ["H", 0.2391, 0.4146, 0.2809], ["H", 0.5276, 0.9282, 0.2039], ["H", 0.5957, 0.2533, 0.1983], ["H", 0.1919, 0.6438, 0.8899], ["H", 0.5958, 0.5106, 0.9044], ["H", 0.0742, 0.3256, 0.9162], ["H", 0.8339, 0.3389, 0.9226]]}, "definitions": "The barrier for holes is the channel's valence edge less the insulator's, and that for electrons is the insulator's conduction edge less the channel's. By our own rule, the glass's valence edge passes over one filled level for every 20 anions, which in oxides usually puts it 0.2 to 0.7 eV under the highest, and with nitrogen can put it further. Its conduction edge passes over up to as many empty levels that are spread over fewer than ten atoms.", "run_times": ["r²SCAN and HSE06 on the channel in our DFT code, 2 runs (3 to 12 atoms): 22 to 28 s each on 16 vCPUs (AMD EPYC, Intel Xeon).", "melt, quench and vibrations of the glass with PET-MAD, 6 runs (133 atoms): 2,557 to 3,021 s each on 4 vCPUs (AMD EPYC).", "r²SCAN relaxation of the glass in our DFT code, 6 runs (133 atoms): 213 to 528 s each on 16 vCPUs (AMD EPYC).", "levels of the glass in our DFT code, once with HSE06 and twice with dielectric-dependent PBE0, 6 runs (133 atoms): 305 to 602 s each on 16 vCPUs (AMD EPYC).", "melt and quench of the film with PET-MAD, 16 runs (160 atoms): 2,472 to 3,070 s each on 4 vCPUs (AMD EPYC).", "relaxation of the sheet on the film with PET-MAD and D3, 16 runs (196 atoms): 416 to 879 s each on 4 vCPUs (AMD EPYC).", "r²SCAN+rVV10 relaxation of the stack in our DFT code, 16 runs (196 atoms): 78 to 167 s each on 16 vCPUs (AMD EPYC, Intel Xeon)."]}